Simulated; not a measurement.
{"material": "amorphous Zr₂Al₂O₇", "defect": "interstitial Na", "method": "These results are calculated by density functional theory, in the hybrid HSE06 unless a key names another functional. The film is modelled by 6 periodic cells, with no surface, which were chosen from 8 for a low energy and a wide gap. First the learned potential PET-MAD-S 1.6 quenched them from the melt at about 60 K/ps, with springs to keep hot anions from pairing. r²SCAN then aged each by keeping whichever of over 100 local disturbances lowered it, and r²SCAN+rVV10 relaxed it to zero stress. Plain r²SCAN then relaxed its atoms once more. Each site is a random hollow of a cell. The film only relaxes about the defect, and isn't melted or annealed with it, so an impurity that was there during growth may be bonded otherwise. The search can move the defect by a bond or more, and to another place at each charge. Our plane-wave PAW DFT code relaxed each charge at fixed volume and spin, first in r²SCAN (500 eV) from distorted starts and from the neighbouring charges' structures, and then in HSE06 (450 eV) from the best of those, at Γ. Spin–orbit coupling and zero-point motion are left out. Charged cells have Kumagai and Oba's correction, and vertical levels that of Gake et al., both in our own code, with the film's dielectric constants from perturbation theory in r²SCAN, at Γ in one to three of its cells.", "known_error": "In our tests, mostly on vacancies, H and main-group guests in oxides and nitrides, a site's thermodynamic level in HSE06 moved by 0.05 eV in VASP at the same structures (root mean square), by 0.2 in a cell four times as large, and by 0.2 with 60% more starts, which moved a mean of six sites by 0.1. Most hardly moved, and a few by 1 eV or more. Those starts moved HSE06's vertical levels by 0.4 eV, and formation energies in both HSE06 and r²SCAN by 0.2, apart from two sites in Si₃N₄. Where we compared them, HSE06's gaps of such cells lay from about 1.5 eV under measured ones (SiO₂ and AlN) to about 1 over (Nb₂O₅), so whether a level near an edge is in a real film's gap isn't settled.", "check_against_measurements": "In HSE06, eleven vertical levels in amorphous oxides were 0.9 eV from measured absorption, photoemission and detrapping energies (root mean square), which misses our bar of 0.6, though an absorption also has the attraction that these leave out. The error in a change was 1.2 eV, against 2.1 for predicting none. HSE06's thermodynamic levels in two silicate glasses failed against redox potentials in melts: under 80% of pairs were in order, and changes were worse than predicting none. A melt compensates each charge and these cells don't, and the errors follow the defect's charge, by about 1 eV for each unit.", "definitions": "A level is the Fermi level at which two relaxed charges are equal in energy, whatever barrier lies between them. A vertical level keeps the atoms of its first charge, and has no attraction between electron and hole. Each method's edges are its own highest filled and lowest empty levels of the same cell with nothing added. They can be tail states, and they and the film's own traps can lie on the miscoordinated atoms that a fast quench leaves. U is the level at which a charge gains an electron less that at which it loses one. It is given only at sites where every carrier is on or beside the defect, and the spin on the Na changes in both steps with no bond between anions made or broken, so its mean needn't be the difference of the mean levels. A carrier counts as spread if under about half of it lies in a sphere of 15 atoms' volume. So small a cell can't hold a shallow, hydrogen-like state. A state with no unpaired electron is spin-restricted. Each method has its own state of each charge, which is the lowest that it found, except that one with a spread carrier has to be 0.7 eV lower to count, and one with a carrier trapped elsewhere 0.5 eV. Charges that weren't tried can be lower, as the film itself can trap further carriers. A bond is any contact within 0.45 Å of the covalent radii's sum that no third atom bridges at over 80°. Formation energies have the Fermi level at the method's own valence edge, and exchange atoms with bcc Na. They leave out what the glass itself gained, where undoing the defect shows a gain. If the Na held all the change, its formal valence would be the charge.", "charges_tried": ["+1", "0"], "sites": 6, "levels": [{"charges": "+1/0", "above_valence_edge_in_hse06_ev": {"mean": 4.49, "standard_deviation": 0.21, "sites": 6}, "below_conduction_edge_in_hse06_ev": {"mean": 0.79, "standard_deviation": 0.18, "sites": 6}, "above_valence_edge_by_site_in_hse06_ev": [4.8, 4.4, 4.56, 4.32, 4.21, 4.62], "above_valence_edge_where_all_carriers_are_on_or_beside_the_defect_in_hse06_ev": {"mean": 4.21, "sites": 1}, "above_valence_edge_in_r2scan_ev": {"mean": 3.63, "standard_deviation": 0.19, "sites": 6}, "notes_on_hse06": ["At 5 of the 6 sites a carrier lies mainly on the film's atoms beyond the defect's first neighbours at charge 0, in a trap that the film has anyway or that the defect made.", "At 1 of the 6 sites the spin changes on the atoms beside the Na, and hardly on the Na itself."]}], "vertical_levels": [{"from_charge": "0", "to_charge": "+1", "above_valence_edge_in_hse06_ev": {"mean": 3.16, "sites": 1}, "below_conduction_edge_in_hse06_ev": {"mean": 1.82, "sites": 1}, "above_valence_edge_by_site_in_hse06_ev": [null, null, null, null, 3.16, null], "notes_on_hse06": ["At 5 of the 6 sites there is no value, as a carrier lay away from the defect, the orbital nearest the gap wasn't the defect's, the changed state wasn't found on it, or a calculation failed. The mean leaves such sites out."]}], "states_in_hse06": [{"charge": "+1", "sites_where_it_is_the_lowest_of_the_charges_tried_somewhere_in_the_gap": 6, "sites_by_unpaired_electrons": {"0": 6}, "bonds_of_the_added_Na": {"O": {"mean_number": 6.0, "mean_length_angstrom": 2.36}}, "formation_energy_in_r2scan_ev": {"mean": -3.44, "standard_deviation": 0.51, "sites": 6}}, {"charge": "0", "sites_by_where_its_carriers_lie": {"some trapped elsewhere in the film": 5, "on or beside the defect": 1}, "sites_where_it_is_the_lowest_of_the_charges_tried_somewhere_in_the_gap": 6, "sites_by_unpaired_electrons": {"1": 6}, "sites_by_element_with_most_spin": {"Zr": 6}, "the_guests_spin_and_bonds_are_of": "the 1 of these sites with no carrier elsewhere", "spin_on_the_added_Na_where_the_state_has_unpaired_electrons": {"mean": 0.07, "sites": 1}, "bonds_of_the_added_Na": {"O": {"mean_number": 7.0, "mean_length_angstrom": 2.42}, "Zr": {"mean_number": 1.0, "mean_length_angstrom": 3.38}}, "formation_energy_in_r2scan_ev": {"mean": 0.19, "standard_deviation": 0.65, "sites": 6}}], "film": {"cells": 6, "atoms_in_a_cell": {"Al": 20, "O": 70, "Zr": 20}, "atoms_of_all_its_cells_by_number_of_bonds_in_r2scan": {"Al": {"4": 47, "5": 56, "6": 17}, "O": {"2": 7, "3": 295, "4": 111, "5": 7}, "Zr": {"5": 6, "6": 38, "7": 58, "8": 18}}, "density_in_r2scan_rvv10_g_per_cm3": 4.6, "static_dielectric_constant_in_r2scan": 15.85, "electronic_dielectric_constant_in_r2scan": 3.96, "gap_in_hse06_ev": 5.27, "gap_in_r2scan_ev": 4.08, "cells_found_to_trap_one_hole_stably_with_nothing_added_in_hse06": "6 of 6", "level_of_that_hole_above_valence_edge_in_hse06_ev": {"mean": 0.92, "standard_deviation": 0.11, "sites": 6}, "cells_found_to_trap_one_electron_stably_with_nothing_added_in_hse06": "6 of 6", "level_of_that_electron_above_valence_edge_in_hse06_ev": {"mean": 4.69, "standard_deviation": 0.18, "sites": 6}}, "run_times": ["a batch of r²SCAN relaxations in our DFT code, 47 runs (110 to 111 atoms): 10 to 600 s each on 16 vCPUs (AMD EPYC).", "a batch of HSE06 relaxations in our DFT code, 25 runs (110 to 111 atoms): 31 to 448 s each on 16 vCPUs (AMD EPYC).", "a batch of HSE06 single points in our DFT code (111 atoms): 60 s on 16 vCPUs (Intel Xeon)."]}